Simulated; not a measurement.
{"formula": "RbKAgAs", "space_group": "Ama2", "property": "refractive index and optical absorption", "method": {"name": "r²SCAN+rVV10 by independent particles, moved to HSE06's gap, without excitons, local fields, phonons or spin–orbit coupling", "program": "dft", "known_error": "In our tests on 54 crystals with direct gaps over 1.2 eV, it missed the refractive index measured below the gap by 3% on average, while Abbe numbers were about a quarter too high, and absorption near the edge was often only half the measured."}, "notes": ["The onsets share the error of HSE06's gap. In our tests on 80 compounds of Cu or Ag, HSE06 missed the measured gap by 0.35 eV on average, and was usually too narrow.", "The remaining notes are on the crystal's structure and ground state.", "The gap in r²SCAN+rVV10 is typically 20 to 30% too narrow, by our tests."], "caution": "Some of these results are doubtful; see the notes after them.", "values": {"refractive_index_at_long_wavelengths": 2.56, "electronic_permittivity": 6.54, "refractive_index_at_589_nm": 3.17, "refractive_index_at_589_nm_by_polarisation": {"along a": 3.48, "along b": 3.31, "along c": 2.65}, "birefringence_at_long_wavelengths": 0.397, "birefringence_at_589_nm": 0.827, "abbe_number": null, "onset_of_direct_absorption_at_1_per_μm_eV": 2.19, "onset_above_band_gap_eV": 0.34, "onset_of_direct_absorption_at_10_per_μm_eV": 2.45, "direct_absorption_at_589_nm_per_μm": 0.59, "efficiency_of_an_ideal_solar_cell_0.5_μm_thick_by_direct_absorption_percent": 18.1}, "structure": {"cell": {"a": 6.051, "b": 7.967, "c": 10.158}, "sites": [["Rb", "4b", 0.25, 0.142, 0], ["K", "4b", 0.25, 0.1434, 0.3415], ["Ag", "4a", 0, 0, 0.6728], ["As", "4b", 0.25, 0.2553, 0.6689]], "relaxed_in": "r²SCAN+rVV10", "starting_structure": "a calculated one from the Open Quantum Materials Database"}, "ground_state": {"method": "r²SCAN+rVV10", "program": "dft", "energy_above_hull_meV_per_atom": 6, "magnetic_order": "none"}, "notes_on_the_results": {"notes": ["Every transition is moved up by 0.38 eV, which makes the least direct gap 1.91 eV, as in HSE06. The band gap in HSE06 is 1.85 eV, and without phonons nothing is absorbed between the two.", "The transition across r²SCAN+rVV10's least direct gap, at Γ, is weak: its Kane energy 2|p|²/m is 0.30 eV, as a mean over polarisations (0.00 along a, 0.00 along b and 0.91 along c). The first transition at that point whose mean Kane energy is 1 eV or more lies 0.32 eV higher.", "Some polarisation reaches 1 per μm at 1.98 eV, and at 2.21 eV all of them do, a spread of 0.23 eV. By axis, it is first reached at 2.20 eV along a, 2.21 eV along b and 1.98 eV along c.", "Up to 9 eV, the mean ε₂, smoothed by 0.1 eV, has peaks of 12 at 3.4 eV and 6.6 at 4.9 eV.", "Light of 589 nm lies above the direct gap, so the index there is the real part of a complex one, which we haven't tested and which can change fast with the wavelength. The mean index rises by 0.8673 from 656 to 486 nm, for an Abbe number of 2.5, which doesn't count, since the crystal absorbs at or near those wavelengths.", "Sunlight (AM1.5G) offers 18.1 mA/cm² above the band gap of 1.85 eV, of which a film 500 nm thick on a mirror, with no reflection at its front, absorbs 12.7 by direct transitions. With only the radiative loss of a perfect absorber with that gap, a film's efficiency would be 18.1%."]}, "run_times": {"this_property": ["HSE06 single point with band energies (8 atoms, 105 k-points, bands at 5 k-points): 49 s on 16 vCPUs (Intel Xeon).", "r²SCAN+rVV10 single point with independent-particle optics (8 atoms, 72 k-points, 36-point k-mesh for the optics, 96 bands, k·p interpolation between the k-points): 41 s on 4 vCPUs (Intel Xeon).", "r²SCAN+rVV10 single point with independent-particle optics (8 atoms, 72 k-points, 1 k-point for the optics, 16 empty bands): 30 s on 4 vCPUs (Intel Xeon).", "Together these used 18 vCPU-minutes."]}}